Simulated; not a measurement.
{"formula": "Bi25VO40", "space_group": "C2", "property": "relaxed structure and formation energy", "method": {"name": "r²SCAN", "program": "dft", "known_error": "On oxides and halides in our tests, it missed measured formation enthalpies by 0.07 eV per atom and volumes by 1% on average. Its competing phases and elements may have used any of our builds. Put on one zero, their energies agreed within 0.13 meV per atom in nine of ten, but about one magnetic run in fifty ended in another state."}, "notes": ["A learned potential took the relaxation's first steps, and DFT finished it. No distortion of lower symmetry was looked for, except any that an order of spins or orbitals brings, so the crystal may be unstable against one.", "The values with spin–orbit coupling rest on a further run, with no atom moved. All the others leave it out. In our tests on four compounds of Pb, formation energies lay 0.12 eV per atom below measured enthalpies on average without the coupling, and 0.03 below with it.", "The hull is built from a list of measured and predicted phases of these elements, in the same method. Most of those were relaxed by a learned potential and then loosely by DFT, which in a few left the potential's cell as it was.", "In our tests the cohesive energies of 22 transition metals missed by 0.4 eV per atom on average, and a compound carries its elements' errors in proportion.", "Without spin–orbit coupling, which lowers free atoms of Tl, Pb, Bi and Po, the cohesive energy is too high.", "A label such as Bi1 counts that element's sites, in the structure's order.", "The formation energy is relative to rhombohedral Bi, bcc V and O₂ molecules.", "Our list of phases has no other structure of this formula, so none was compared.", "The relaxed crystal is itself among the listed phases, one from the Materials Project.", "With spin–orbit coupling a gap in r²SCAN is usually too narrow, so it needn't be nearer the real one than the gap without."], "caution": "Some of these results are doubtful; see the notes after them.", "structure": {"cell": {"a": 14.591, "b": 10.28, "c": 14.561, "beta": 89.95}, "sites": [["Bi", "2a", 0, 0, 0], ["Bi", "4c", 0.0702, 1.0059, 0.2472], ["Bi", "4c", 0.0761, 0.506, 0.7533], ["Bi", "4c", 0.0766, 0.2041, 0.5995], ["Bi", "4c", 0.0862, 0.6898, 0.0953], ["Bi", "4c", 0.0908, 0.3279, 0.0825], ["Bi", "4c", 0.1026, 0.8454, 0.5762], ["Bi", "4c", 0.1479, 0.3484, 0.328], ["Bi", "4c", 0.1532, 0.8384, 0.8327], ["Bi", "4c", 0.1623, 0.1923, 0.8477], ["Bi", "4c", 0.1738, 0.703, 0.3463], ["Bi", "4c", 0.245, 0.0219, 0.0662], ["Bi", "4c", 0.2495, 0.0525, 0.4277], ["V", "2b", 0, 0.5268, 0.5], ["O", "4c", -0.002, 0.1382, 0.8864], ["O", "4c", 0.0002, 0.3245, 0.3027], ["O", "4c", 0.001, 0.6234, 0.5961], ["O", "4c", 0.001, 0.8415, 0.1821], ["O", "4c", 0.0546, 0.0336, 0.6859], ["O", "4c", 0.0547, 0.5334, 0.1936], ["O", "4c", 0.0963, 0.4299, 0.4989], ["O", "4c", 0.1211, 0.3839, 0.8674], ["O", "4c", 0.1239, 0.8899, 0.3647], ["O", "4c", 0.14, 0.8945, 0.9939], ["O", "4c", 0.1309, 0.1616, 0.3823], ["O", "4c", 0.1298, 0.6479, 0.8704], ["O", "4c", 0.1797, 0.1985, 0.0001], ["O", "4c", 0.1763, 0.2747, 0.1901], ["O", "4c", 0.1805, 0.7729, 0.6834], ["O", "4c", 0.1823, 0.5129, 0.0557], ["O", "4c", 0.1863, 0.2675, 0.6797], ["O", "4c", 0.1896, 1.0154, 0.5556], ["O", "4c", 0.1919, 0.757, 0.1784], ["O", "4c", 0.2002, 0.724, 0.4969]], "relaxed_in": "r²SCAN", "before_relaxation": {"source": "a calculated one from the Materials Project", "space_group": "C2", "cell": {"a": 14.733, "b": 10.407, "c": 14.734, "beta": 90.03}, "sites": [["Bi", "2a", 0, 0, 0], ["Bi", "4c", 0.0694, 0.9893, 0.2477], ["Bi", "4c", 0.0729, 0.4851, 0.7513], ["Bi", "4c", 0.0767, 0.1839, 0.5987], ["Bi", "4c", 0.0851, 0.6821, 0.0959], ["Bi", "4c", 0.0919, 0.3214, 0.0839], ["Bi", "4c", 0.1031, 0.8249, 0.5777], ["Bi", "4c", 0.151, 0.3283, 0.3283], ["Bi", "4c", 0.1527, 0.8218, 0.8351], ["Bi", "4c", 0.163, 0.1771, 0.8478], ["Bi", "4c", 0.1737, 0.6858, 0.3478], ["Bi", "4c", 0.2468, 0.0113, 0.0687], ["Bi", "4c", 0.2482, 0.0278, 0.4271], ["V", "2b", 0, 0.504, 0.5], ["O", "4c", 0.0003, 0.1269, 0.8747], ["O", "4c", 0.0002, 0.307, 0.3047], ["O", "4c", 0.0002, 0.6017, 0.5971], ["O", "4c", 0.0001, 0.8177, 0.1867], ["O", "4c", 0.0555, 0.0102, 0.6828], ["O", "4c", 0.0564, 0.5077, 0.1894], ["O", "4c", 0.0972, 0.4068, 0.5002], ["O", "4c", 0.1255, 0.3714, 0.8669], ["O", "4c", 0.126, 0.8744, 0.3694], ["O", "4c", 0.1272, 0.8741, 0.9992], ["O", "4c", 0.1304, 0.138, 0.3766], ["O", "4c", 0.1326, 0.6289, 0.8719], ["O", "4c", 0.1804, 0.1848, 0.0002], ["O", "4c", 0.1805, 0.2623, 0.1887], ["O", "4c", 0.1832, 0.7583, 0.6867], ["O", "4c", 0.1843, 0.497, 0.056], ["O", "4c", 0.1858, 0.2481, 0.6805], ["O", "4c", 0.1886, 0.9966, 0.5561], ["O", "4c", 0.1898, 0.7433, 0.1835], ["O", "4c", 0.2021, 0.7036, 0.4992]]}}, "values": {"formation_energy_eV_per_atom": -1.363, "energy_above_hull_meV_per_atom": 3, "cohesive_energy_eV_per_atom": 4.02, "band_gap_eV": 2.35, "density_g_per_cm3": 9.0, "volume_Å3_per_atom": 16.55, "magnetic_order": "none", "formation_energy_with_spin_orbit_eV_per_atom": -1.202, "band_gap_with_spin_orbit_eV": 2.09, "dimensions_of_bonding": 3, "is_polar": true, "nearest_neighbours_Å": {"V–O": 1.72, "Bi–O": 2.06}, "neighbours": {"Bi1": "4 O (2 at 2.18 and 2 at 2.31 Å) [BiO₄ tetrahedron, angles 99 to 124°]", "Bi2, Bi4, Bi7, Bi8 and Bi11": "5 O (3 at 2.07 to 2.24 and 2 at 2.52 to 2.81 Å) [more O from 3.05 Å]", "Bi3, Bi5 and Bi6": "5 O (4 at 2.08 to 2.38 and 1 at 2.69 to 2.81 Å) [more O from 3.12 Å]", "Bi9, Bi10 and Bi12": "5 O at 2.06 to 2.60 Å", "Bi13": "6 O (3 at 2.09 to 2.20 and 3 at 2.64 to 2.97 Å) [BiO₃ trigonal pyramid; 1 more O at 3.45 Å]", "V": "4 O at 1.72 Å [VO₄ tetrahedron]", "O1 and O10": "4 Bi at 2.18 to 2.69 Å", "O2, O13 and O20": "3 Bi at 2.19 to 2.32 Å", "O3 and O7": "1 V at 1.72 Å and 3 Bi at 2.73 to 2.81 Å", "O4 and O19": "3 Bi at 2.08 to 2.52 Å", "O5, O8, O14, O17 and O18": "3 Bi (2 at 2.08 to 2.19 and 1 at 2.59 to 2.62 Å, the nearest two 119 to 122° apart)", "O6, O9 and O11": "3 Bi (2 at 2.07 to 2.23 and 1 at 2.64 to 2.71 Å, the nearest two 120 to 122° apart)", "O12 and O16": "3 Bi (1 at 2.06 to 2.07 and 2 at 2.36 to 2.42 Å)", "O15": "4 Bi (2 at 2.07 to 2.31, 1 at 2.63 and 1 at 2.97 Å, the nearest two 121° apart)"}, "shortest_distances_of_other_pairs_Å": {"Bi–Bi": 3.58, "Bi–V": 3.77}, "lowest_mixture_of_other_formulas": [{"formula": "Bi24V2O41", "space_group": "P222", "share_of_atoms": 0.508, "formation_energy_eV_per_atom": -1.446, "structure_is_from": "the Materials Project"}, {"formula": "Bi2O3", "space_group": "P2_1/c", "share_of_atoms": 0.492, "formation_energy_eV_per_atom": -1.284, "structure_is_from": "the Materials Project"}], "energy_above_that_mixture_meV_per_atom": 3}, "notes_on_the_results": {"notes": ["Through its 4 to 6 O, each Bi shares edges with 0 to 3 Bi, and corners with 7 to 12 Bi (Bi–O–Bi 95 to 143°) and 0 to 1 V. Through its 4 O, V shares corners with 12 Bi.", "No moments survive from a start with parallel spins.", "Whether the band gap is direct is left open, since the calculated cell is nearly 2 copies of a smaller one, whose bands it folds together.", "Its band edges weren't searched for again with spin–orbit coupling, so its gap with that may be too wide.", "Without spin–orbit coupling, a wide gap in r²SCAN of an oxide of Bi is typically within about 10% of the measured edge of absorption."]}, "run_times": {"relaxation_and_ground_state": ["The learned potential PET-OMat, first guess at the structure, which DFT may not use (66 atoms): 17 s on 4 vCPUs (AMD EPYC).", "r²SCAN single point (66 atoms, 16 k-points, spin-polarised): 4.7 min on 4 vCPUs (Intel Xeon Platinum 8488C).", "r²SCAN single point (66 atoms, 9 k-points): 23 s on 16 vCPUs (Intel Xeon).", "r²SCAN relaxation (66 atoms, 16 k-points, 11 steps): 94 s on 16 vCPUs (AMD EPYC).", "r²SCAN relaxation (66 atoms, 48 k-points, 2 steps): 5 s on one H100 GPU.", "r²SCAN single point with band energies (66 atoms, 16 k-points, bands at 28 k-points): 5 s on one H100 GPU.", "r²SCAN single point with band energies (66 atoms, 16 k-points, bands at 15 k-points): 4.9 min on 4 vCPUs (Intel Xeon Platinum 8488C).", "r²SCAN+SOC single point with band energies (66 atoms, 9 k-points, bands at 10 k-points): 2.6 min on 16 vCPUs (Intel Xeon).", "Together these used 1.9 vCPU-hours and 10 s of an H100."]}}